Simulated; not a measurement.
{"formula": "Ca2MnTe3", "space_group": "Cmcm", "property": "magnetic ground state among collinear orders", "method": {"name": "r²SCAN+rVV10", "program": "dft", "known_error": "On insulators without a U in our tests, it told rightly whether a magnet has a net moment or is an antiferromagnet in 124 of 135, missed measured ordered moments by 0.4 μB on average, and gave an order to 9 of 22 that really have none. Its competing phases and elements may have used any of our builds. Put on one zero, their energies agreed within 0.13 meV per atom in nine of ten, but about one magnetic run in fifty ended in another state."}, "notes": ["The moments are spins alone, and a site's is that within a sphere whose radius is about 0.4 of its atom's shortest bond.", "The values with spin–orbit coupling rest on a further run, with no atom moved and the spins started along c. All the others leave it out.", "Without a U, the gap in r²SCAN+rVV10 of a compound with moments on an open d shell can be several times too narrow.", "With spin–orbit coupling a gap in r²SCAN+rVV10 is usually too narrow, so it needn't be nearer the real one than the gap without."], "caution": "Some of these results are doubtful; see the notes after them.", "values": {"magnetic_order": "antiferromagnetic", "kind_of_order_is_decided_in_this_method": true, "net_moment_μB_per_formula_unit": 0.0, "site_moments_μB": {"Mn": [4.24, -4.24]}, "with_spin_orbit": {"sizes_of_spin_moments_μB": {"Mn": 4.24}}, "without_it_on_the_same_k_points": {"sizes_of_spin_moments_μB": {"Mn": 4.24}}, "list_of_orders": [{"order": "the ground state's order (spins opposed in all of the Mn–Mn pairs at 4.34 Å, none at 5.97 Å and half at 7.48 Å)", "energy_meV_per_magnetic_atom": -60}, {"order": "spins opposed in all of the Mn–Mn pairs at 4.34 Å, half at 5.97 Å and half at 7.48 Å", "energy_meV_per_magnetic_atom": -54}, {"order": "spins opposed in all of the Mn–Mn pairs at 4.34 Å, all at 5.97 Å and half at 7.48 Å", "energy_meV_per_magnetic_atom": -49}, {"order": "spins opposed in none of the Mn–Mn pairs at 4.34 Å, all at 5.97 Å and all at 7.48 Å", "energy_meV_per_magnetic_atom": -25}, {"order": "parallel spins", "energy_meV_per_magnetic_atom": 0}]}, "structure": {"cell": {"a": 4.328, "b": 14.289, "c": 11.849}, "sites": [["Ca", "4a", 0, 0, 0], ["Ca", "4c", 0, 0.2351, 0.25], ["Mn", "4c", 0, 0.5241, 0.25], ["Te", "4c", 0, 0.9079, 0.25], ["Te", "8f", 0, 0.3545, 0.5767]], "relaxed_in": "r²SCAN+rVV10", "starting_structure": "a calculated one from the Open Quantum Materials Database"}, "ground_state": {"method": "r²SCAN+rVV10", "program": "dft", "energy_above_hull_meV_per_atom": 83}, "notes_on_the_results": {"notes": ["By their coarse meshes of k-points, the list's energies can be several meV off.", "Spins are opposed in all of the Mn–Mn pairs at 4.33 Å and in none at 5.96 Å. The spins form alternating (110) layers, 4.1 Å apart.", "This is the lowest state found from nine collinear starts. The list's distances and energies, per Mn, are from rougher runs with fewer k-points, on the structure relaxed from parallel spins. With the two compared states relaxed and with the full k-points, this state lies 62 meV per Mn below parallel spins. The list leaves out further states, from −23 up.", "The ground state's band edges weren't searched for again with spin–orbit coupling, so its gap with that may be too wide."]}}